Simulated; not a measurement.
{"formula": "Na2MgCl4", "space_group": "Pbam", "property": "lattice thermal conductivity", "of": {"temperature_K": 300}, "method": {"name": "the phonons' Boltzmann equation with three-phonon, four-phonon and isotope scattering, and wave-like tunnelling between branches, on forces from r²SCAN", "program": "The DFT code, phono3py 4.13 and FourPhonon 1.3, with our own scripts for the force constants", "known_error": "In our test of r²SCAN near 300 K on 7 crystals with such strongly damped phonons, it was typically a factor of 1.4 from the measured value, and mostly too low."}, "notes": ["The crystal is taken as perfectly ordered, and any mixing of its elements on one kind of site, as in a solid solution, would usually lower the conductivity, and greatly if their masses differ widely.", "The conductivity is a mean over directions, for the perfect lattice as it is at 0 K, whether or not that survives to this temperature.", "The force constants were fitted to the forces in 100 randomly displaced supercells, with Born charges found by perturbation theory with r²SCAN.", "The strongest bonds set the cubic forces' share, which says little of a loosely held atom.", "The carriers' medians are weighted by the heat that each mode carries, and that of the free path needn't be the product of the other two. These medians follow whichever modes still carry the heat, so more scattering can raise them.", "The carriers' speed along a direction is only its part that way, and the figures that name no direction are of the mean.", "Branches are counted from the lowest at each wavevector.", "The phonons' mesh has 525 wavevectors, and a listed mode's share of the heat is that of all its equivalent wavevectors together. The modes nearest Γ also stand for the longer waves that the mesh misses, so their shares, and those of the lowest frequencies, depend on the mesh. The four-phonon rates are sampled at random, so the lifetime and share of a mode that is scattered mostly that way can be far off.", "Tunnelling between branches is in the conductivity, and is left out of the shares of the heat and of the medians.", "An element's sites are numbered in the order in which the structure lists them.", "Wavevectors q are in the reciprocal axes of the conventional cell.", "The remaining notes are on the crystal's structure and ground state.", "The gap of a halide in r²SCAN is typically 25 to 35% too narrow, by our tests."], "caution": "Some of these results are doubtful; see the notes after them.", "structure": {"cell": {"a": 6.88, "b": 11.881, "c": 3.799}, "sites": [["Na", "4g", 0.0838, 0.3193, 0], ["Mg", "2b", 0, 0, 0.5], ["Cl", "4g", 0.2373, 0.0443, 0], ["Cl", "4h", 0.1218, 0.8046, 0.5]], "relaxed_in": "r²SCAN", "starting_structure": "a calculated one from the Materials Project"}, "values": {"conductivity_W_per_m_K": 1.3, "conductivity_by_axis_W_per_m_K": {"a": 0.99, "b": 1.0, "c": 2.0}, "isotopically_pure_conductivity_W_per_m_K": 1.3, "conductivity_in_100_nm_grains_W_per_m_K": 1.2, "conductivity_by_axis_within_one_100_nm_grain_W_per_m_K": {"a": 0.93, "b": 0.88, "c": 1.9}, "frequency_below_which_heat_is_carried_in_100_nm_grains_cm-1": {"50%": 68, "90%": 198}, "percent_of_heat_by_the_lowest_three_branches_in_100_nm_grains": 46, "lattice_thermal_diffusivity_mm2_per_s": 0.76, "isochoric_heat_capacity_MJ_per_m3_K": 1.76, "heat_carriers": {"median_free_path_nm": 3.9, "median_speed_km_per_s": 2.3, "median_lifetime_ps": 1.8, "percent_of_heat_capacity_that_carries_half_the_heat": 2.2}, "heat_carriers_along_the_best_direction": {"median_speed_km_per_s": 1.8, "median_lifetime_ps": 1.3, "percent_of_heat_capacity_that_carries_half_the_heat": 2.7}, "heat_carriers_along_the_worst_direction": {"median_speed_km_per_s": 1.5, "median_lifetime_ps": 1.8, "percent_of_heat_capacity_that_carries_half_the_heat": 1.1}, "frequency_below_which_heat_is_carried_cm-1": {"50%": 61, "90%": 189}, "percent_of_heat_by_frequency_cm-1": {"0 to 25": 15, "25 to 50": 27, "50 to 75": 17, "75 to 100": 10, "100 to 125": 8, "125 to 150": 5, "150 to 175": 6, "175 to 200": 3, "200 to 225": 2, "225 to 250": 3, "over 250": 4}, "percent_of_heat_by_branch": {"1": 15, "2": 18, "3": 18, "4": 5, "5": 6, "6": 3, "7 to 42": 35}, "modes_that_carry_the_most_heat": [{"branch": 3, "at": "q = (0, 0, 1/15)", "equivalent_wavevectors": 2, "frequency_cm-1": 29, "speed_km_per_s": 4.9, "lifetime_ps": 13, "percent_of_heat": 2.8}, {"branch": 3, "at": "q = (0, 1/5, 0)", "equivalent_wavevectors": 2, "frequency_cm-1": 24, "speed_km_per_s": 4.1, "lifetime_ps": 16, "percent_of_heat": 2.4}, {"branch": 2, "at": "q = (0, 1/5, 0)", "equivalent_wavevectors": 2, "frequency_cm-1": 16, "speed_km_per_s": 2.9, "lifetime_ps": 31, "percent_of_heat": 2.2}, {"branch": 2, "at": "q = (0, 0, 1/15)", "equivalent_wavevectors": 2, "frequency_cm-1": 17, "speed_km_per_s": 2.9, "lifetime_ps": 29, "percent_of_heat": 2.2}, {"branch": 3, "at": "q = (0, 1/5, 1/15)", "equivalent_wavevectors": 4, "frequency_cm-1": 39, "speed_km_per_s": 4.7, "lifetime_ps": 5.6, "percent_of_heat": 2.0}, {"branch": 1, "at": "q = (0, 1/5, 1/15)", "equivalent_wavevectors": 4, "frequency_cm-1": 19, "speed_km_per_s": 2.3, "lifetime_ps": 20, "percent_of_heat": 1.8}, {"branch": 2, "at": "q = (1/7, 1/5, 1/15)", "equivalent_wavevectors": 8, "frequency_cm-1": 31, "speed_km_per_s": 2.8, "lifetime_ps": 6.3, "percent_of_heat": 1.6}, {"branch": 3, "at": "q = (1/7, 1/5, 1/15)", "equivalent_wavevectors": 8, "frequency_cm-1": 49, "speed_km_per_s": 4.3, "lifetime_ps": 2.6, "percent_of_heat": 1.4}], "heat_capacity_weighted_anharmonic_linewidth_percent_of_frequency": 6.1, "cubic_forces_at_classical_thermal_displacements_percent_of_harmonic": 25, "four_phonon_percent_of_heat_carrying_phonons_scattering": 18, "tunnelling_percent_of_conductivity": 28}, "ground_state": {"method": "r²SCAN", "program": "dft", "energy_above_hull_meV_per_atom": 8, "magnetic_order": "none"}, "notes_on_the_results": {"notes": ["The conductivity would be 18% higher without four-phonon scattering, and 1% lower in the relaxation-time approximation.", "Our own correction for the longest sound waves, which phono3py's mesh samples poorly, gives 7% of the conductivity.", "The grains' walls are taken to scatter every phonon. The conductivity in grains includes 0.37 W/(m K) of tunnelling, which was calculated again with the walls' scattering added to the modes' widths. The values by axis within one grain include tunnelling.", "Tunnelling isn't calculated again for the mean values without four-phonon scattering and with one isotope of each element, but is held at 0.37 W/(m K).", "By the fitted force constants, the lowest optical mode at Γ is 58 cm⁻¹, with 74% of its kinetic energy on Cl (56% on Cl2 and 18% on Cl1) and 26% on Na; and the lowest mode of the waves that double the cell, at q = (0, 1/2, 0), is 35 cm⁻¹, moving the atoms mostly along a, with 67% of its kinetic energy on Cl (35% on Cl2 and 32% on Cl1), 23% on Na and 11% on Mg. Under 40 cm⁻¹ the fit can be off by tens of cm⁻¹, and can hide a weak instability. A mode can be low because its atoms are heavy, so these shares needn't show which atom is held most loosely.", "At 300 K its phonons are strongly damped. Heat then also shifts their frequencies, which is left out, and can change the value by a third or more.", "A separate calculation of its harmonic spectrum, by frozen waves, found no imaginary mode at its own wavevectors.", "The remaining notes are on the crystal's structure and ground state.", "Learned potentials relaxed some other structures of this formula and put them higher, and DFT didn't calculate them, so one may still be lower."]}, "run_times": {"this_property": ["Drawing of randomly displaced supercells: 2 s on 4 vCPUs (Intel Xeon).", "r²SCAN single point, 68 runs: from 10 s (56 atoms, 2 k-points) to 23 s (70 atoms, 2 k-points) on 4 vCPUs (AMD EPYC), summing to 18 min.", "r²SCAN single point, 36 runs: from 4 s (56 atoms, 4 k-points) to 31 s (70 atoms, 4 k-points) on 16 vCPUs, summing to 5.2 min.", "r²SCAN DFPT permittivity and Born charges with their ground state (14 atoms, 30 k-points, further k-points of its own for the field's response): 11 s on 16 vCPUs (AMD EPYC).", "phono3py and FourPhonon, phonon Boltzmann transport with three-phonon scattering and randomly sampled four-phonon processes, after a fit of force constants to given forces (14 atoms, 525 three-phonon q-points): 3.1 min on 16 vCPUs (Intel Xeon).", "Together these used 3.5 vCPU-hours."]}}